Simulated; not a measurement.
{"formula": "Ag2AuAsS4", "space_group": "I-4", "property": "electric field gradients and quadrupole couplings", "method": {"name": "r²SCAN", "program": "dft", "known_error": "These runs use's own PAW data, which differ from the ground state's."}, "notes": ["The gradients are for atoms at rest. Vzz is the tensor's principal value of largest size. A coupling is the size of eQVzz/h, for the isotope's tabulated quadrupole moment Q (Stone, IAEA, INDC(NDS)-0833, 2021). A site's number counts its element's sites in the structure's order.", "Spin–orbit coupling is left out, which can move the gradients at and beside Au. In our tests it moved some heavy elements' by next to nothing, and Bi's in Bi₂Se₃ by over half.", "The remaining notes are on the crystal's structure and ground state.", "The ground state's two gaps alone don't show whether spin–orbit coupling has inverted the bands.", "r²SCAN puts Cu's and Ag's filled d levels too high, so such a compound's gap is typically 0.6 to 1.1 eV too narrow, and can close."], "values": {"sites": {"Ag1": {"Vzz_1e21_V_per_m2": -2.41, "asymmetry": 0.0}, "Ag2": {"Vzz_1e21_V_per_m2": 10.3, "asymmetry": 0.0}, "Au": {"Vzz_1e21_V_per_m2": -5.29, "asymmetry": 0.0, "Vzz_axis": "along c", "isotope": "197Au", "quadrupole_coupling_size_MHz": 69.9, "highest_NQR_line_MHz": 35.0}, "As": {"Vzz_1e21_V_per_m2": 0.39, "asymmetry": 0.0, "isotope": "75As", "quadrupole_coupling_size_MHz": 2.96, "highest_NQR_line_MHz": 1.48}, "S": {"Vzz_1e21_V_per_m2": 19.5, "asymmetry": 0.2, "isotope": "33S", "quadrupole_coupling_size_MHz": 32.6, "highest_NQR_line_MHz": 16.4}}}, "structure": {"cell": {"a": 5.722, "c": 11.01}, "sites": [["Ag", "2a", 0, 0, 0], ["Ag", "2c", 0, 0.5, 0.25], ["Au", "2b", 0, 0, 0.5], ["As", "2d", 0, 0.5, 0.75], ["S", "8g", 0.2195, 0.2724, 0.6335]], "relaxed_in": "r²SCAN", "starting_structure": "a calculated one from the Alexandria database"}, "ground_state": {"method": "r²SCAN", "program": "dft", "energy_above_hull_meV_per_atom": 93, "magnetic_order": "none"}, "notes_on_the_results": {"notes": ["By Löwdin's projections in the DFT code, Au's d orbitals hold 9.75 electrons, and dxy + dx²−y² − (dxz + dyz)/2 − dz² is −0.01, with z along the axis of Vzz. These counts move charge from anions to cations, so they compare only between sites with like neighbours, and to about 0.03 electron. A positive imbalance makes Vzz more positive, but uneven p orbitals, which aren't counted, often outweigh it.", "The gradient at Au is less sure than the known error says. Those of linear gold(I) were 11 to 38% too small, and those of square-planar gold(III) up to 1.9 mm/s off, most of all where the measured one is near zero."]}, "run_times": {"this_property": ["r²SCAN single point with electric field gradients (8 atoms, 200 k-points): 44 s on 4 vCPUs (Intel Xeon).", "r²SCAN single point (8 atoms, 200 k-points): 18 s on 4 vCPUs (AMD EPYC).", "Together these used 4.1 vCPU-minutes."]}}